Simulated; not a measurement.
{"material": "amorphous Sn₆₆Hf₁₈In₁₆ oxide", "nominal_atomic_percent": {"Hf": 6.16, "In": 5.48, "O": 65.75, "Sn": 22.6}, "how_its_cells_were_made": "The learned potential PET-MAD-S 1.6 cooled 6 melts of about 101 atoms (starting temperature 3400 to 3800 K) at 76 to 250 K/ps, with its pressure corrected to DFT's, to 45% of their starting temperature, and then to 300 K in a few ps. VASP, in r²SCAN+rVV10 without spin, then relaxed each glass's atoms and volume at 0 K. Springs kept the hot anions from pairing. So fast a quench leaves more disorder than a real glass has, and the composition may really crystallise or unmix.", "cell": "Number 3 of 6. One cell's values scatter about the glass's.", "atoms_in_the_cell": {"Hf": 7, "In": 4, "O": 66, "Sn": 23}, "structure": {"method": "A learned potential's quench, last relaxed in r²SCAN+rVV10 by our DFT code.", "cubic_cell_side_angstrom": 10.86, "positions_angstrom": {"Hf": [[2.92, 3.13, 0.23], [5.55, 0.33, 8.17], [5.25, 2.51, 5.66], [0.64, 1.76, 4.86], [7.31, 4.18, 7.58], [6.47, 7.85, 7.17], [6.52, 1.42, 0.68]], "In": [[0.96, 7.57, 4.13], [0.52, 9.82, 6.76], [8.92, 10.79, 9.97], [4.34, 7.33, 4.17]], "O": [[3.98, 0.96, 7.14], [3.29, 4.57, 1.98], [9.37, 5.28, 7.64], [10.78, 0.68, 3.19], [10.69, 2.96, 9.24], [5.38, 5.66, 3.55], [8.09, 7.25, 0.42], [4.66, 2.48, 1.2], [0.89, 2.12, 6.95], [8.47, 1.75, 0.09], [5.1, 9.39, 7.17], [2.91, 10.32, 2.58], [2.44, 8.51, 6.02], [7.53, 10.6, 8.33], [2.36, 1.55, 1.33], [6.83, 3.78, 5.36], [8.34, 9.0, 2.62], [5.79, 0.4, 2.35], [5.52, 1.2, 9.91], [9.55, 4.87, 0.33], [4.14, 5.98, 7.7], [3.85, 4.58, 9.91], [7.2, 4.6, 9.42], [6.9, 3.45, 1.23], [8.77, 2.74, 7.27], [10.47, 6.63, 2.65], [4.58, 8.85, 10.55], [4.46, 0.9, 4.67], [7.72, 10.53, 4.67], [10.14, 3.1, 2.43], [1.21, 4.11, 0.51], [0.13, 8.04, 7.91], [3.13, 6.0, 5.15], [5.48, 8.39, 2.12], [6.12, 7.42, 9.18], [10.36, 8.71, 5.18], [5.76, 5.92, 0.64], [3.45, 3.48, 5.99], [4.57, 9.32, 4.37], [6.55, 1.21, 6.58], [1.22, 5.1, 3.37], [9.94, 0.46, 5.56], [7.99, 5.22, 2.82], [0.49, 7.09, 0.25], [0.65, 6.42, 5.86], [2.21, 2.35, 3.79], [2.58, 7.51, 2.83], [9.06, 6.01, 4.99], [6.8, 5.94, 6.71], [8.33, 8.29, 7.13], [10.61, 3.61, 5.18], [7.23, 10.19, 0.27], [0.17, 1.02, 0.04], [4.7, 3.18, 3.67], [0.12, 9.18, 2.48], [5.41, 3.3, 7.65], [10.06, 0.25, 8.17], [10.08, 9.21, 10.58], [3.17, 6.85, 0.54], [2.64, 2.38, 9.22], [1.64, 4.81, 7.72], [1.62, 10.27, 8.57], [6.45, 7.7, 4.91], [1.73, 0.08, 5.44], [1.93, 9.55, 0.33], [2.54, 7.51, 8.88]], "Sn": [[0.93, 1.29, 8.86], [3.6, 10.28, 5.85], [1.08, 0.01, 1.62], [2.3, 6.69, 7.01], [9.93, 4.76, 3.49], [3.88, 1.3, 2.8], [5.31, 4.38, 2.02], [6.44, 8.37, 0.23], [3.47, 8.74, 1.38], [3.49, 3.91, 7.98], [9.54, 10.06, 3.89], [6.42, 9.59, 3.51], [2.89, 4.24, 4.15], [1.0, 8.54, 9.7], [7.66, 5.19, 0.38], [7.11, 5.69, 4.6], [9.73, 6.99, 6.64], [9.76, 7.96, 1.31], [10.17, 3.0, 0.41], [8.49, 0.79, 6.87], [1.61, 5.88, 1.46], [10.67, 3.8, 7.34], [4.26, 6.61, 9.71]]}}, "density": {"method": "The volume that VASP's r²SCAN+rVV10 gave after the learned potential's quench.", "known_error": "It was 4% from the measured density (root mean square) in 45 oxide glasses and dense films.", "g_per_cm3": 7.12}, "thermal_conductivity": {"method": "Calculated by the harmonic theory of Allen and Feldman, in r²SCAN+rVV10 without spin, by our plane-wave PAW DFT code. That relaxed the cell's atoms again at its volume, to 0.003 eV/Å, and found its force constants by perturbation theory, at 500 eV and Γ. They were interpolated to 4×4×4 wavevectors, with the long-ranged forces of the Born charges. A mode's diffusivity sums its couplings to the others by the heat flux, and we gave that sum's delta function a Gaussian's standard deviation of 1.1 meV, which is four spacings of the lower half of the modes. The modes have Bose–Einstein statistics, and the structure is frozen at every temperature. Anharmonicity, the long free paths of sound waves, any electrons' heat and a film's interfaces are left out.", "known_error": "It usually reads low, and it failed its check on films. For about 55 bulk oxide glasses at room temperature, it gave a median 0.8 of the measured value, and 0.65 to 1.1 for eight in ten. About a quarter of those were measured as diffusivities, which we multiplied by our own heat capacities. For 19 oxide and nitride films the median was 0.8 too, but that range was 0.5 to 1.6, and it predicted the changes between one laboratory's films no better than assuming none. In–Zn and In–Ga–Zn oxides read 0.45 to 0.75, and no oxide of Hf or Zr could be checked. Other temperatures are nearly unchecked, and the cold values can be much lower still, as Si₃N₄'s was at 100 K.", "at_300_k_w_per_m_k": 0.812, "along_x_y_and_z_at_300_k_w_per_m_k": [0.854, 0.788, 0.793], "by_temperature_w_per_m_k": {"100 K": 0.427, "150 K": 0.576, "200 K": 0.683, "250 K": 0.758, "300 K": 0.812, "400 K": 0.878, "500 K": 0.914, "600 K": 0.936}}, "dielectric_response": {"method": "Perturbation theory in r²SCAN+rVV10 by our DFT code, on a shifted 2×2×2 mesh, with the ions' part from the harmonic modes at Γ. One soft mode can dominate that part in a cell.", "known_error": "These weren't themselves checked against measurements. In 356 oxide cells both constants were a median 2% above those of a method in VASP, whose static constant erred by about 25% against measured oxides. That one was 1.6 to 1.8 times too high for five of nine films with much La or Zr, and only 0.4 to 0.6 of the four highest measured constants, those of Nb₂O₅, SrTa₂O₆, LaLuO₃ and a bismuth borate.", "electronic_dielectric_constant": 4.24, "static_dielectric_constant": 15.4, "mean_born_charges_e": {"Hf": 4.83, "In": 3.31, "O": -2.18, "Sn": 4.22}}, "notes_on_the_results": {"remarks": ["1 of the 6 melts showed Bragg peaks at first, and ended amorphous only when cooled again, faster."]}, "run_times": ["r²SCAN+rVV10 relaxation, perturbation theory with a field and Allen–Feldman sums in our DFT code (100 atoms): 741 s on 16 vCPUs (AMD EPYC)."]}